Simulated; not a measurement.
{"formula": "Ba2AuSi", "space_group": "Cmcm", "property": "relaxed structure and formation energy", "method": {"name": "r²SCAN", "program": "dft", "known_error": "On alloys and other crystals with few anions or none in our tests, it missed measured formation enthalpies by 0.05 eV per atom and volumes by 1.5% on average. Its competing phases and elements may have used any of our builds. Put on one zero, their energies agreed within 0.13 meV per atom in nine of ten, but about one magnetic run in fifty ended in another state."}, "notes": ["A learned potential took the relaxation's first steps, and DFT finished it. No distortion of lower symmetry was looked for, except any that an order of spins or orbitals brings, so the crystal may be unstable against one.", "The values with spin–orbit coupling rest on a further run, with no atom moved. All the others leave it out.", "The hull is built from a list of measured and predicted phases of these elements, in the same method. Most of those were relaxed by a learned potential and then loosely by DFT, which in a few left the potential's cell as it was.", "In our tests the cohesive energies of 22 transition metals missed by 0.4 eV per atom on average, and a compound carries its elements' errors in proportion.", "The states at the Fermi level are averaged over about 0.1 eV.", "A label such as Ba1 counts that element's sites, in the structure's order.", "The formation energy is relative to bcc Ba, fcc Au and diamond Si.", "Our list of phases has no other structure of this formula, so none was compared."], "values": {"formation_energy_eV_per_atom": -0.595, "energy_above_hull_meV_per_atom": 64, "cohesive_energy_eV_per_atom": 3.64, "band_gap_eV": 0.0, "states_at_fermi_level_per_eV_per_atom": 0.6, "unenhanced_sommerfeld_coefficient_mJ_per_K2_per_mol_of_atoms": 1.41, "density_g_per_cm3": 5.93, "volume_Å3_per_atom": 34.98, "magnetic_order": "none", "formation_energy_with_spin_orbit_eV_per_atom": -0.589, "band_gap_with_spin_orbit_eV": 0.0, "states_at_fermi_level_with_spin_orbit_per_eV_per_atom": 0.6, "dimensions_of_bonding": 3, "is_polar": false, "nearest_neighbours_Å": {"Si–Si": 2.55, "Ba–Au": 3.26}, "neighbours": {"Ba1": "1 Au at 3.30 Å and 6 Si at 3.44 Å", "Ba2": "5 Au (1 at 3.26 and 4 at 3.29 Å) [square pyramid]", "Au": "6 Ba (1 at 3.26, 4 at 3.29 and 1 at 3.30 Å) [octahedron, angles 82 to 98°]", "Si": "2 Si at 2.55 Å (115° apart) and 6 Ba at 3.44 Å"}, "lowest_mixture_of_other_formulas": [{"formula": "BaAu", "space_group": "Pnma", "share_of_atoms": 0.5, "formation_energy_eV_per_atom": -0.789, "structure_is_from": "the Materials Project"}, {"formula": "BaSi", "space_group": "Cmcm", "share_of_atoms": 0.5, "formation_energy_eV_per_atom": -0.531, "structure_is_from": "the Materials Project"}], "energy_above_that_mixture_meV_per_atom": 64}, "structure": {"cell": {"a": 4.967, "b": 26.232, "c": 4.296}, "sites": [["Ba", "4c", 0, 0.0646, 0.25], ["Ba", "4c", 0, 0.3145, 0.25], ["Au", "4c", 0, 0.1903, 0.25], ["Si", "4c", 0, 0.4739, 0.25]], "relaxed_in": "r²SCAN", "before_relaxation": {"source": "a calculated one from the Alexandria database", "space_group": "Cmcm", "cell": {"a": 5.004, "b": 26.684, "c": 4.303}, "sites": [["Ba", "4c", 0, 0.0645, 0.25], ["Ba", "4c", 0, 0.3134, 0.25], ["Au", "4c", 0, 0.1894, 0.25], ["Si", "4c", 0, 0.4741, 0.25]]}}, "notes_on_the_results": {"notes": ["No moments survive from a start with parallel spins."]}, "run_times": {"relaxation_and_ground_state": ["The learned potential PET-MAD, first guess at the structure, which DFT may not use (8 atoms): 12 s on 4 vCPUs (AMD EPYC).", "r²SCAN single point, 3 runs (8 atoms): from 9 s (120 k-points, light settings) to 16 s (120 k-points, spin-polarised, light settings) on 4 vCPUs (AMD EPYC), summing to 41 s.", "r²SCAN relaxation, 3 runs (8 atoms): from 12 s (144 k-points, 6 steps) to 22 s (320 k-points, 6 steps) on 16 vCPUs (AMD EPYC), summing to 46 s.", "r²SCAN single point with band energies (8 atoms, 168 k-points, bands at 166 k-points): 12 s on 16 vCPUs (AMD EPYC).", "r²SCAN single point with density of states (8 atoms, 72 k-points, 576-point k-mesh for the density of states): 9 s on 16 vCPUs (AMD EPYC).", "r²SCAN+SOC single point with density of states (8 atoms, 72 k-points, 576-point k-mesh for the density of states): 28 s on 16 vCPUs (AMD EPYC).", "Together these used 29 vCPU-minutes."]}}